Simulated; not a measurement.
{"formula": "ZnRuSbO6", "space_group": "P4_2nm", "property": "lattice thermal conductivity", "of": {"temperature_K": 300}, "method": {"name": "the phonons' Boltzmann equation with three-phonon, four-phonon and isotope scattering but none by spins, and wave-like tunnelling between branches, on forces from r²SCAN", "program": "The DFT code, phono3py 4.13 and FourPhonon 1.3, with our own scripts for the force constants", "known_error": "In our test of r²SCAN near 300 K on 44 crystals that are bonded in three dimensions, it lay typically 13% above single crystals' measured values and 50% above polycrystals', and one in ten was off by a factor of 2. None of those was a metal or a magnet, or held hydrogen."}, "notes": ["The conductivity is a mean over directions, for the perfect lattice as it is at 0 K, whether or not that survives to this temperature.", "The force constants were fitted to the forces in 40 randomly displaced supercells, with Born charges found by perturbation theory with PBEsol+U, on the crystal as relaxed in that, with a U of 3.5 eV on Ru.", "The forces are those of the antiferromagnetic state that was calculated, at 0 K. Heat that the spins carry is left out, and so is their scattering of phonons. That scattering would lower the lattice's part, above all where the spins are disordered. In our test at 300 K, MnF₂, MnO and MnTe, and NiO and Fe₂O₃ with a U, came out at 0.7 to 1.4 times their measured conductivities, but Cr₂O₃ at 3.4 times.", "The strongest bonds set the cubic forces' share, which says little of a loosely held atom.", "The carriers' medians are weighted by the heat that each mode carries, and that of the free path needn't be the product of the other two. These medians follow whichever modes still carry the heat, so more scattering can raise them.", "Branches are counted from the lowest at each wavevector.", "The phonons' mesh has 405 wavevectors, and a listed mode's share of the heat is that of all its equivalent wavevectors together. The modes nearest Γ also stand for the longer waves that the mesh misses, so their shares, and those of the lowest frequencies, depend on the mesh.", "Tunnelling between branches is in the conductivity, and is left out of the shares of the heat and of the medians.", "The crystal is taken as perfectly ordered, and any mixing of its elements on one kind of site, as in a solid solution, would usually lower the conductivity, and greatly if their masses differ widely.", "An element's sites are numbered in the order in which the structure lists them.", "The heat capacity and the diffusivity too are the vibrations' alone.", "Wavevectors q are in the reciprocal axes of the conventional cell.", "The values leave out spin–orbit coupling.", "The remaining notes are on the crystal's structure and ground state.", "The magnetic orders were compared without spin–orbit coupling, which is strong on Ru, and can change which is lowest.", "r²SCAN can choose the wrong magnetic order, or give one to a crystal that really has none."], "caution": "The crystal's structure or ground state is in some doubt; see the notes after the results.", "structure": {"cell": {"a": 4.646, "c": 9.203}, "sites": [["Zn", "2a", 0, 0, 0], ["Ru", "2a", 0, 0, 0.3325], ["Sb", "2a", 0, 0, 0.6696], ["O", "4c", 0.1876, 0.1876, 0.4984], ["O", "4c", 0.1974, 0.1974, 0.176], ["O", "4c", 0.202, 0.202, 0.829]], "relaxed_in": "r²SCAN", "starting_structure": "a calculated one from the Alexandria database"}, "values": {"conductivity_W_per_m_K": 13, "conductivity_by_axis_W_per_m_K": {"a": 13, "b": 13, "c": 14}, "isotopically_pure_conductivity_W_per_m_K": 14, "conductivity_in_100_nm_grains_W_per_m_K": 8.0, "frequency_below_which_heat_is_carried_in_100_nm_grains_cm-1": {"50%": 97, "90%": 213}, "percent_of_heat_by_the_lowest_three_branches_in_100_nm_grains": 57, "lattice_thermal_diffusivity_mm2_per_s": 4.7, "isochoric_heat_capacity_MJ_per_m3_K": 2.81, "heat_carriers": {"median_free_path_nm": 57, "median_speed_km_per_s": 3.5, "median_lifetime_ps": 14, "percent_of_heat_capacity_that_carries_half_the_heat": 1.0}, "frequency_below_which_heat_is_carried_cm-1": {"50%": 77, "90%": 181}, "percent_of_heat_by_frequency_cm-1": {"0 to 50": 25, "50 to 75": 19, "75 to 100": 24, "100 to 125": 11, "125 to 150": 7, "150 to 175": 4, "175 to 200": 2, "200 to 225": 3, "over 225": 5}, "percent_of_heat_by_branch": {"1": 33, "2": 20, "3": 17, "4": 5, "5": 4, "6": 2, "7 to 54": 19}, "modes_that_carry_the_most_heat": [{"branch": 3, "at": "q = (1/9, 0, 1/5)", "equivalent_wavevectors": 8, "frequency_cm-1": 75, "speed_km_per_s": 7.0, "lifetime_ps": 19, "percent_of_heat": 4.7}, {"branch": 1, "at": "q = (1/9, 0, 0)", "equivalent_wavevectors": 4, "frequency_cm-1": 29, "speed_km_per_s": 3.6, "lifetime_ps": 110, "percent_of_heat": 4.5}, {"branch": 3, "at": "q = (1/9, 0, 0)", "equivalent_wavevectors": 4, "frequency_cm-1": 48, "speed_km_per_s": 5.9, "lifetime_ps": 32, "percent_of_heat": 3.5}, {"branch": 3, "at": "q = (0, 0, 1/5)", "equivalent_wavevectors": 2, "frequency_cm-1": 58, "speed_km_per_s": 7.9, "lifetime_ps": 41, "percent_of_heat": 3.4}, {"branch": 1, "at": "q = (1/9, 0, 1/5)", "equivalent_wavevectors": 8, "frequency_cm-1": 38, "speed_km_per_s": 3.5, "lifetime_ps": 51, "percent_of_heat": 3.2}, {"branch": 1, "at": "q = (2/9, 1/9, 1/5)", "equivalent_wavevectors": 16, "frequency_cm-1": 59, "speed_km_per_s": 3.8, "lifetime_ps": 22, "percent_of_heat": 2.4}, {"branch": 2, "at": "q = (1/9, 0, 1/5)", "equivalent_wavevectors": 8, "frequency_cm-1": 48, "speed_km_per_s": 4.5, "lifetime_ps": 23, "percent_of_heat": 2.3}, {"branch": 1, "at": "q = (0, 0, 1/5)", "equivalent_wavevectors": 2, "frequency_cm-1": 27, "speed_km_per_s": 3.6, "lifetime_ps": 130, "percent_of_heat": 2.2}], "heat_capacity_weighted_anharmonic_linewidth_percent_of_frequency": 1.5, "cubic_forces_at_classical_thermal_displacements_percent_of_harmonic": 14, "four_phonon_percent_of_heat_carrying_phonons_scattering": 6, "tunnelling_percent_of_conductivity": 3}, "ground_state": {"method": "r²SCAN", "program": "dft", "energy_above_hull_meV_per_atom": 37, "magnetic_order": "antiferromagnetic"}, "notes_on_the_results": {"notes": ["The conductivity would be 6% higher without four-phonon scattering, and 1% higher in the relaxation-time approximation.", "Our own correction for the longest sound waves, which phono3py's mesh samples poorly, gives 14% of the conductivity.", "The grains' walls are taken to scatter every phonon. The conductivity in grains includes 0.46 W/(m K) of tunnelling, which was calculated again with the walls' scattering added to the modes' widths.", "Tunnelling isn't calculated again for the mean values without four-phonon scattering and with one isotope of each element, but is held at 0.45 W/(m K).", "By the fitted force constants, the lowest optical mode at Γ is 93 cm⁻¹, moving the atoms mostly perpendicular to c, with 100% of its kinetic energy on O (38% on O2 and 37% on O3); and the lowest mode of the waves that double the cell, at Z, is 62 cm⁻¹, moving the atoms mostly perpendicular to c, with 33% of its kinetic energy on Sb, 26% on Ru, 21% on Zn and 20% on O. A mode can be low because its atoms are heavy, so these shares needn't show which atom is held most loosely.", "A separate calculation of its harmonic spectrum, by frozen waves, found no imaginary mode at its own wavevectors.", "The remaining notes are on the crystal's structure and ground state.", "Without a U, the gap in r²SCAN of a compound with moments on an open d shell can be several times too narrow."]}, "run_times": {"this_property": ["Drawing of randomly displaced supercells: 3 s on 4 vCPUs (Intel Xeon).", "r²SCAN single point, 44 runs (spin-polarised): from 35 s (108 atoms, 6 k-points) to 3.8 min (180 atoms, 12 k-points) on 16 vCPUs, summing to 54 min.", "PBEsol+U single point (36 atoms, 32 k-points, spin-polarised): 36 s on 4 vCPUs (Intel Xeon).", "PBEsol+U single point, 2 runs (36 atoms, spin-polarised): 11 s (128 k-points) and 18 s (100 k-points) on 16 vCPUs (AMD EPYC).", "PBEsol+U relaxation (36 atoms, 75 k-points, spin-polarised, 5 steps): 25 s on 16 vCPUs (AMD EPYC).", "PBEsol+U single point with band energies, 3 runs (36 atoms, 100 k-points, spin-polarised): from 21 s (bands at 11 k-points) to 35 s (bands at 35 k-points) on 16 vCPUs (AMD EPYC), summing to 85 s.", "PBEsol+U DFPT permittivity and Born charges with their ground state (36 atoms, 100 k-points, further k-points of its own for the field's response, spin-polarised): 98 s on 16 vCPUs (AMD EPYC).", "phono3py and FourPhonon, phonon Boltzmann transport with three-phonon scattering and randomly sampled four-phonon processes, after a fit of force constants to given forces (18 atoms, 405 three-phonon q-points): 2.9 min on 16 vCPUs (AMD EPYC).", "Together these used 16 vCPU-hours."]}}